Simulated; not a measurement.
{"reaction": "PBr3 → PBr2 + Br", "what": "Loss of Br from phosphorus tribromide as a radical, in the gas", "about": "Each species is calculated as one uncharged molecule in vacuum, in its lowest form found, whatever its form in a real solid, liquid or vapour. Molecules are chosen to fill series, and some have never been made.", "series": ["Loss of Br from MBr3 as a radical, in the gas", "Loss of X from PX3 as a radical, in the gas", "Loss of Br from PBrZ2 as a radical, in the gas", "Loss of Br from PBrₙ as a radical, in the gas"], "method": {"program": "The DFT code, in Gaussian basis sets, with all electrons and scalar relativity (X2C).", "structures": "Shapes, conformers and spins were searched with the learned potential OrbMol-v2. The lowest few of each spin were then relaxed in PBE0-D3(BJ), which also gave the harmonic vibrations. That used x2c-TZVPPall on C and H, and the energies' basis on other atoms.", "energies": "Single points on those structures, each with a search for lower electronic states, in x2c-TZVPPall (quadruple zeta from K on) with added diffuse functions, and with no counterpoise correction. Open shells are unrestricted, and so is a singlet where that lowers it. Each species has the spin that is lowest in ωB97M-V, which is the main method. ωB97M(2) is a double hybrid.", "CCSD(T)": "On restricted Hartree–Fock orbitals, in x2c-TZVPPall, plus MP2's change on going to x2c-QZVPPall with added diffuse functions. Hf to Hg instead have cc-pwCVTZ-PP and cc-pwCVQZ-PP, with core potentials. The valence is correlated, with any shells just under it, and the rest is frozen. It isn't extrapolated to a complete basis.", "thermal_terms": "An ideal gas at 1 bar, of rigid rotors with PBE0-D3(BJ)'s unscaled harmonic vibrations. The entropy of modes under about 100 cm⁻¹ is damped by Grimme's formula. Only one conformer counts, so entropies and free energies of floppy molecules are rough. All the methods share these terms, and the spin–orbit shift.", "charges_and_bond_orders": "Intrinsic charges and spin populations come from the DFT code's own form of intrinsic atomic orbitals, and bond orders are Wiberg–Mayer indices in similar orbitals.", "spin_orbit_coupling": "Only degenerate radicals' first-order lowering is counted, from their PBE0 orbitals, or for a free atom from the DFT code's built-in PBE atom."}, "check_against_measurements": "On 36 measured main-group bond enthalpies (nearly all to H, halogens or alkyls, and none of them to Ga or In), ωB97M-V is off by a mean of 10 kJ/mol (3.1%), and passes the marks that were set beforehand. Its changes between like molecules are 18% off, and 40 of the 40 clear ones have the right sign. The other methods' mean errors are PBE0-D3(BJ) 4.7% on 39, r²SCAN-D4 5.4% on 39, ωB97M(2) 3.3%, CCSD(T) 3.3% on 38. Cases that the two ωB97M functionals were probably fitted to don't count for those.", "check_of_the_search": "Of 139 random reactions that were searched again, with 2.5 times the effort and other random starts, 0 of 263 species and 2 of 32 saddles came out over 4 kJ/mol lower. The largest fall in a barrier was 41 kJ/mol (13%). The reaction enthalpies moved by a mean of 0.1 kJ/mol (0.04%). That leaves out 1 whose repeat hadn't ended.", "products_less_reactants": {"enthalpy_at_298_K_kJ_per_mol": {"ωB97M-V": 245.1, "PBE0-D3(BJ)": 249.3, "r²SCAN-D4": 249.1, "ωB97M(2)": 251.5, "CCSD(T)": 245.2}, "agreement": "The 5 values agree on its sign. They span 6 kJ/mol, or 3% of ωB97M-V's.", "its_parts_kJ_per_mol": {"ωB97M-V electronic energy": 262.5, "spin–orbit shift": -15.4, "PBE0-D3(BJ) zero-point energy": -3.7, "heating to 298 K": 1.7}, "PBE0-D3(BJ)_entropy_at_298_K_J_per_mol_K": 139, "ωB97M-V_Gibbs_energy_at_1_bar_kJ_per_mol": {"298 K": 204, "500 K": 175, "700 K": 147}, "D3(BJ)_dispersion's_part_of_PBE0's_value_kJ_per_mol": 8.2}, "the_broken_bond_in_PBE0-D3(BJ)": {"ligand": "Br", "distances_Å": {"P–Br": 2.221}, "bond_order": 0.97, "relaxed_force_constant_N_per_m": 198, "ligand's_intrinsic_charge_e": -0.17, "ligand's_Bader_charge_e": -0.34, "electronic_energy_to_part_the_unrelaxed_fragments_kJ_per_mol": 267, "their_relaxation_afterwards_kJ_per_mol": {"the rest": -1, "the ligand": 0}}, "ceilings_on_the_rate": {"method": "A rough ceiling, as no path was searched: the equilibrium constant, times the rate at which the two products would rejoin if every collision of hard spheres 5 Å across did so, and at most kT/h. A barrier to rejoining, a change of spin or the need to line up makes the real rate lower, perhaps by powers of ten. It's the forward rate alone, in the high-pressure limit, so a small molecule at a reactor's pressure can be far slower, and a surface far faster. The rates aren't checked against measurements, and an error of 10 kJ/mol changes one 8-fold at 300 °C. The methods share their entropies, whose error can be tenfold too, and isn't in the spread.", "200 °C": {"log10_of_the_rate_per_s": {"ωB97M-V": -10.0, "PBE0-D3(BJ)": -10.5, "r²SCAN-D4": -10.5, "ωB97M(2)": -10.8, "CCSD(T)": -10.1}, "spread_across_methods_in_powers_of_ten": 0.7, "in_ωB97M-V": {"set_by": "the products' parting", "ΔH_kJ_per_mol": 245, "log10_of_the_prefactor_of_exp(−ΔH/RT)_per_s": 17.0}}, "300 °C": {"log10_of_the_rate_per_s": {"ωB97M-V": -5.4, "PBE0-D3(BJ)": -5.7, "r²SCAN-D4": -5.7, "ωB97M(2)": -5.9, "CCSD(T)": -5.4}, "spread_across_methods_in_powers_of_ten": 0.6, "in_ωB97M-V": {"set_by": "the products' parting", "ΔH_kJ_per_mol": 244, "log10_of_the_prefactor_of_exp(−ΔH/RT)_per_s": 16.9}}, "400 °C": {"log10_of_the_rate_per_s": {"ωB97M-V": -2.1, "PBE0-D3(BJ)": -2.4, "r²SCAN-D4": -2.4, "ωB97M(2)": -2.6, "CCSD(T)": -2.1}, "spread_across_methods_in_powers_of_ten": 0.5, "in_ωB97M-V": {"set_by": "the products' parting", "ΔH_kJ_per_mol": 244, "log10_of_the_prefactor_of_exp(−ΔH/RT)_per_s": 16.9}}}, "species": [{"species": "PBr3", "name": "phosphorus tribromide", "formula": "Br3P", "spin": "singlet", "starts_relaxed": {"by the learned potential": 16, "by DFT, until clearly higher": 3}, "in_PBE0-D3(BJ)": {"bonds_to_the_centre": [{"ligand": "Br", "count": 3, "distances_Å": {"P–Br": 2.221}, "bond_order": 0.97, "relaxed_force_constant_N_per_m": 198, "ligand's_intrinsic_charge_e": -0.17}], "angles_degrees": {"Br–P–Br": [101]}, "centre's_charge_e": {"intrinsic": 0.5, "Bader": 1.01}, "dipole_moment_D": 0.32, "highest_filled_level_eV": -7.86, "orbital_gap_eV": 5.73, "zero_point_energy_kJ_per_mol": 9.5, "entropy_at_298_K_J_per_mol_K": 346, "strongest_harmonic_infrared_bands_[cm⁻¹,km/mol]": [[403, 209]], "atoms_Å": "P 0.000 0.000 0.000; Br 1.780 -1.105 -0.734; Br 0.849 2.025 0.329; Br -0.152 -0.753 2.084"}}, {"species": "PBr2", "name": "phosphorus dibromide", "formula": "Br2P", "spin": "doublet", "⟨S²⟩_in_ωB97M-V": 0.753, "starts_relaxed": {"by the learned potential": 8, "by DFT, until clearly higher": 3}, "in_PBE0-D3(BJ)": {"bonds_to_the_centre": [{"ligand": "Br", "count": 2, "distances_Å": {"P–Br": 2.199}, "bond_order": 1.1, "relaxed_force_constant_N_per_m": 222, "ligand's_intrinsic_charge_e": -0.14}], "angles_degrees": {"Br–P–Br": [103]}, "centre's_charge_e": {"intrinsic": 0.27, "Bader": 0.72}, "centre's_intrinsic_spin_population": 0.84, "dipole_moment_D": 0.37, "highest_filled_level_eV": -6.59, "orbital_gap_eV": 3.29, "zero_point_energy_kJ_per_mol": 5.8, "entropy_at_298_K_J_per_mol_K": 310, "strongest_harmonic_infrared_bands_[cm⁻¹,km/mol]": [[418, 121]], "atoms_Å": "P 0.000 0.000 0.000; Br -0.690 -0.315 2.063; Br 1.830 -1.213 -0.109"}}, {"species": "Br", "name": "bromine atom", "formula": "Br", "smiles": "[Br]", "spin": "doublet", "⟨S²⟩_in_ωB97M-V": 0.752}], "run_times": ["search over shapes, conformers and spins, with the learned potential OrbMol-v2, 2 runs (3 to 4 atoms): 12 to 16 s each on 4 vCPUs (AMD EPYC).", "PBE0-D3(BJ) relaxations and vibrations, in the DFT code, 3 runs (1 to 4 atoms): 7 to 399 s each on 4 vCPUs (AMD EPYC, Intel Xeon).", "single points in four functionals, with PBE0's charges and bond orders, in the DFT code, 3 runs (1 to 4 atoms): 12 to 72 s each on 4 vCPUs (AMD EPYC, Intel Xeon).", "CCSD(T) in a triple-zeta basis, and MP2 in a quadruple-zeta one, in the DFT code, 2 runs (3 to 4 atoms): 26 to 34 s each on 8 vCPUs (AMD EPYC).", "CCSD(T) in a triple-zeta basis, and MP2 in a quadruple-zeta one, in the DFT code (1 atoms): 4 s on 4 vCPUs (AMD EPYC).", "PBE0-D3(BJ) single points of the two unrelaxed fragments, in the DFT code (3 atoms): 7 s on 4 vCPUs (AMD EPYC)."]}